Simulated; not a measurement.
{"material": "amorphous Hf₆₄Al₃₆ oxide", "nominal_atomic_percent": {"Al": 12.77, "Hf": 22.7, "O": 64.54}, "how_its_cells_were_made": "The learned potential PET-MAD-S 1.6 cooled 6 melts of about 100 atoms (starting temperature 4200 to 4500 K) at 91 to 98 K/ps, with its pressure corrected to DFT's, to 45% of their starting temperature, and then to 300 K in a few ps. VASP, in r²SCAN+rVV10 without spin, then relaxed each glass's atoms and volume at 0 K. Springs kept the hot anions from pairing. So fast a quench leaves more disorder than a real glass has, and the composition may really crystallise or unmix.", "cell": "Number 3 of 6. One cell's values scatter about the glass's.", "atoms_in_the_cell": {"Al": 14, "Hf": 23, "O": 67}, "structure": {"method": "A learned potential's quench, last relaxed in r²SCAN+rVV10 by our DFT code.", "cubic_cell_side_angstrom": 10.671, "positions_angstrom": {"Al": [[0.87, 7.25, 0.48], [10.54, 3.79, 9.29], [8.62, 10.17, 1.72], [4.6, 6.8, 7.56], [3.31, 2.69, 0.86], [0.18, 6.51, 8.23], [5.4, 2.97, 5.06], [9.64, 8.69, 9.72], [8.37, 3.42, 4.09], [6.34, 9.11, 8.85], [6.64, 0.96, 3.51], [1.92, 1.4, 8.72], [6.44, 8.85, 3.85], [5.87, 3.05, 9.67]], "Hf": [[3.08, 5.4, 10.43], [2.72, 7.34, 5.4], [0.13, 9.89, 6.8], [6.28, 5.94, 4.84], [0.93, 8.74, 3.16], [7.84, 3.9, 7.24], [0.76, 3.9, 1.82], [8.43, 7.23, 1.99], [3.99, 7.94, 2.19], [10.28, 5.71, 4.95], [4.7, 0.04, 0.05], [5.87, 5.04, 1.77], [2.79, 4.15, 7.43], [2.5, 8.98, 9.01], [2.96, 4.49, 4.05], [3.5, 0.35, 3.73], [0.86, 0.31, 0.77], [8.15, 0.68, 9.26], [0.19, 1.17, 4.15], [7.93, 0.54, 6.1], [4.67, 0.76, 7.31], [7.95, 7.64, 6.96], [8.53, 2.56, 1.22]], "O": [[9.91, 2.72, 2.9], [8.78, 8.82, 0.6], [2.91, 3.98, 2.04], [6.65, 10.19, 10.27], [7.46, 0.84, 1.98], [1.25, 5.46, 0.67], [6.75, 7.88, 5.31], [7.32, 5.79, 6.59], [3.9, 5.45, 8.46], [8.9, 9.34, 6.21], [3.07, 2.14, 7.62], [9.44, 3.95, 5.43], [9.76, 10.27, 8.69], [3.26, 7.93, 7.31], [3.26, 6.38, 3.68], [0.89, 10.05, 4.86], [1.09, 4.94, 8.45], [3.88, 3.64, 5.71], [7.92, 8.96, 2.89], [7.42, 5.91, 0.95], [8.04, 1.71, 4.39], [4.6, 6.31, 5.88], [6.21, 3.97, 8.29], [9.97, 3.71, 0.36], [2.02, 1.91, 4.08], [1.99, 10.41, 2.33], [0.89, 4.75, 3.63], [2.51, 0.38, 10.1], [1.78, 10.55, 7.78], [10.4, 7.37, 2.03], [9.43, 0.78, 0.42], [0.78, 7.44, 4.74], [1.97, 5.34, 5.91], [2.82, 3.44, 9.94], [5.12, 1.77, 3.79], [5.99, 7.07, 3.02], [6.79, 10.45, 7.71], [0.44, 2.19, 8.99], [2.27, 7.13, 9.82], [4.39, 6.25, 1.03], [7.46, 3.68, 2.51], [3.0, 8.81, 4.0], [1.5, 2.15, 1.14], [3.97, 8.9, 0.37], [8.28, 1.88, 7.68], [5.1, 4.55, 3.64], [4.12, 1.28, 1.48], [8.63, 6.08, 3.83], [10.04, 1.02, 5.96], [7.45, 2.41, 10.24], [0.72, 9.13, 10.5], [0.78, 8.19, 7.8], [4.49, 9.78, 8.7], [10.24, 6.99, 9.83], [2.06, 7.79, 1.77], [6.0, 7.61, 8.04], [6.0, 1.84, 6.34], [5.09, 9.65, 2.85], [8.1, 8.39, 8.8], [3.85, 0.12, 5.65], [9.19, 4.49, 8.47], [10.23, 10.42, 2.59], [6.68, 10.37, 4.72], [9.78, 6.57, 6.78], [5.03, 1.56, 9.32], [6.92, 3.91, 5.14], [5.09, 3.75, 0.43]]}}, "density": {"method": "The volume that VASP's r²SCAN+rVV10 gave after the learned potential's quench.", "known_error": "It was 4% from the measured density (root mean square) in 45 oxide glasses and dense films.", "g_per_cm3": 7.59}, "thermal_conductivity": {"method": "Calculated by the harmonic theory of Allen and Feldman, in r²SCAN+rVV10 without spin, by our plane-wave PAW DFT code. That relaxed the cell's atoms again at its volume, to 0.003 eV/Å, and found its force constants by perturbation theory, at 500 eV and Γ. They were interpolated to 4×4×4 wavevectors, with the long-ranged forces of the Born charges. A mode's diffusivity sums its couplings to the others by the heat flux, and we gave that sum's delta function a Gaussian's standard deviation of 1.2 meV, which is four spacings of the lower half of the modes. The modes have Bose–Einstein statistics, and the structure is frozen at every temperature. Anharmonicity, the long free paths of sound waves, any electrons' heat and a film's interfaces are left out.", "known_error": "It usually reads low, and it failed its check on films. For about 55 bulk oxide glasses at room temperature, it gave a median 0.8 of the measured value, and 0.65 to 1.1 for eight in ten. About a quarter of those were measured as diffusivities, which we multiplied by our own heat capacities. For 19 oxide and nitride films the median was 0.8 too, but that range was 0.5 to 1.6, and it predicted the changes between one laboratory's films no better than assuming none. In–Zn and In–Ga–Zn oxides read 0.45 to 0.75, and no oxide of Hf or Zr could be checked. Other temperatures are nearly unchecked, and the cold values can be much lower still, as Si₃N₄'s was at 100 K.", "at_300_k_w_per_m_k": 0.85, "along_x_y_and_z_at_300_k_w_per_m_k": [0.816, 0.905, 0.828], "by_temperature_w_per_m_k": {"100 K": 0.377, "150 K": 0.541, "200 K": 0.673, "250 K": 0.775, "300 K": 0.85, "400 K": 0.947, "500 K": 1.0, "600 K": 1.04}}, "dielectric_response": {"method": "Perturbation theory in r²SCAN+rVV10 by our DFT code, on a shifted 2×2×2 mesh, with the ions' part from the harmonic modes at Γ. One soft mode can dominate that part in a cell.", "known_error": "These weren't themselves checked against measurements. In 356 oxide cells both constants were a median 2% above those of a method in VASP, whose static constant erred by about 25% against measured oxides. That one was 1.6 to 1.8 times too high for five of nine films with much La or Zr, and only 0.4 to 0.6 of the four highest measured constants, those of Nb₂O₅, SrTa₂O₆, LaLuO₃ and a bismuth borate.", "electronic_dielectric_constant": 3.88, "static_dielectric_constant": 17.3, "mean_born_charges_e": {"Al": 2.99, "Hf": 4.84, "O": -2.29}}, "run_times": ["r²SCAN+rVV10 relaxation, perturbation theory with a field and Allen–Feldman sums in our DFT code (104 atoms): 765 s on 16 vCPUs (AMD EPYC)."]}